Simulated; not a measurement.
{"material": "amorphous Si₆₂Al₁₈P₁₃Mg₇ oxide", "nominal_atomic_percent": {"Al": 6.2, "Mg": 2.41, "O": 65.58, "P": 4.48, "Si": 21.34}, "how_its_cells_were_made": "The learned potential PET-MAD-S 1.6 cooled 6 melts of about 99 atoms (starting temperature 4000 to 4400 K) at 87 to 97 K/ps, with its pressure corrected to DFT's, to 45% of their starting temperature, and then to 300 K in a few ps. VASP, in r²SCAN+rVV10 without spin, then relaxed each glass's atoms and volume at 0 K. Springs kept the hot anions from pairing. So fast a quench leaves more disorder than a real glass has, and the composition may really crystallise or unmix.", "cells": 6, "density": {"method": "The volume that VASP's r²SCAN+rVV10 gave after the learned potential's quench.", "known_error": "It was 4% from the measured density (root mean square) in 45 oxide glasses and dense films.", "g_per_cm3": 2.34}, "thermal_conductivity": {"method": "Calculated by the harmonic theory of Allen and Feldman, in r²SCAN+rVV10 without spin, by our plane-wave PAW DFT code. That relaxed each cell's atoms again at its volume, to 0.003 eV/Å, and found its force constants by perturbation theory, at 500 eV and Γ. They were interpolated to 4×4×4 wavevectors, with the long-ranged forces of the Born charges. A mode's diffusivity sums its couplings to the others by the heat flux, and we gave that sum's delta function a Gaussian's standard deviation of 1.5 meV, which is four spacings of the lower half of the modes. The modes have Bose–Einstein statistics, and the structure is frozen at every temperature. Anharmonicity, the long free paths of sound waves, any electrons' heat and a film's interfaces are left out.", "known_error": "It usually reads low, and it failed its check on films. For about 55 bulk oxide glasses at room temperature, it gave a median 0.8 of the measured value, and 0.65 to 1.1 for eight in ten. About a quarter of those were measured as diffusivities, which we multiplied by our own heat capacities. For 19 oxide and nitride films the median was 0.8 too, but that range was 0.5 to 1.6, and it predicted the changes between one laboratory's films no better than assuming none. In–Zn and In–Ga–Zn oxides read 0.45 to 0.75, and no oxide of Hf or Zr could be checked. Other temperatures are nearly unchecked, and the cold values can be much lower still, as Si₃N₄'s was at 100 K.", "numerical_tests": "In tests on three to fourteen oxide cells each, other k-points, a higher cutoff or HSE06 moved the value at 300 K by under 2%. Twice the atoms moved Al₂O₃'s by 2%, and SiO₂'s by −1 ± 8%. VASP's force constants, with our own sum, agreed within 3% in two cells.", "at_300_k_w_per_m_k": 0.892, "its_standard_error_over_the_cells": 0.03, "by_cell_at_300_k_w_per_m_k": {"1": 0.806, "2": 0.904, "3": 0.965, "4": 0.877, "5": 0.837, "6": 0.965}, "thermal_diffusivity_at_300_k_mm2_per_s": 0.51, "by_temperature_w_per_m_k": {"100 K": 0.448, "150 K": 0.62, "200 K": 0.74, "250 K": 0.827, "300 K": 0.892, "400 K": 0.982, "500 K": 1.04, "600 K": 1.08}}, "minimum_thermal_conductivity": {"method": "Cahill and Pohl's formula, for comparison, with the speeds of sound from Voigt's averages of VASP's r²SCAN+rVV10 elastic constants. For those a learned potential proposed how the ions follow a strain.", "known_error": "For about 75 oxides and nitrides, the value at 300 K was a median 1.0 times the measured one, and 0.7 to 1.6 for eight in ten. Such cells' Young's moduli average about a fifth under the measured ones, so the speeds are probably a tenth low.", "longitudinal_and_transverse_speeds_km_per_s": [5.8, 3.44], "at_300_k_w_per_m_k": 1.0, "at_high_temperature_w_per_m_k": 1.2}, "thermodynamics": {"method": "Our harmonic sums over the same r²SCAN+rVV10 modes of our DFT code, at constant volume.", "known_error": "They weren't checked against measurements. They leave out anharmonicity, expansion, the glass transition and the configurational entropy.", "heat_capacity_j_per_g_k": {"100 K": 0.269, "150 K": 0.423, "200 K": 0.551, "250 K": 0.659, "300 K": 0.748, "400 K": 0.884, "500 K": 0.977, "600 K": 1.04}, "vibrational_entropy_at_300_k_j_per_k_and_mole_of_atoms": 14.5, "zero_point_energy_mev_per_atom": 102.0}, "vibrations": {"method": "Our sums over the same harmonic r²SCAN+rVV10 modes and Allen–Feldman diffusivities of our DFT code, with the cells pooled. A participation ratio is 1 where all atoms share a mode's energy equally.", "known_error": "They weren't checked against measurements. In four cells of various glasses, VASP's wavenumbers agreed within about 5 cm⁻¹ (root mean square). So small a cell describes the lowest band poorly, and overstates a localised mode's participation ratio.", "columns": ["per cent of the modes", "their mean diffusivity in mm²/s", "per cent of the conductivity at 300 K", "their mean participation ratio at Γ", "per cent of the infrared intensity at Γ, by the Born charges of every cell"], "by_wavenumber_per_cm": {"0 to 100": [6.2, 0.905, 18.0, 0.49, 0.1], "100 to 200": [11.9, 0.769, 28.5, 0.5, 0.6], "200 to 300": [12.2, 0.564, 19.8, 0.46, 1.7], "300 to 400": [13.1, 0.43, 14.6, 0.47, 4.6], "400 to 500": [11.5, 0.311, 8.1, 0.45, 10.8], "500 to 600": [6.8, 0.288, 3.7, 0.38, 4.6], "600 to 700": [5.7, 0.333, 2.9, 0.34, 3.8], "700 to 800": [7.0, 0.254, 2.2, 0.3, 5.5], "800 to 900": [4.5, 0.121, 0.5, 0.18, 5.3], "900 to 1000": [2.6, 0.057, 0.1, 0.07, 9.6], "1000 to 1100": [7.9, 0.158, 0.7, 0.17, 29.7], "1100 to 1200": [7.3, 0.258, 0.8, 0.2, 18.3], "1200 to 1300": [3.3, 0.253, 0.3, 0.12, 5.3], "1300 to 1400": [0.1, 0.052, 0.0, 0.04, 0.1]}}, "dielectric_response": {"method": "Perturbation theory in r²SCAN+rVV10 by our DFT code, on a shifted 2×2×2 mesh, with the ions' part from the harmonic modes at Γ. One soft mode can dominate that part in a cell, so these are medians over every cell.", "known_error": "These weren't themselves checked against measurements. In 356 oxide cells both constants were a median 2% above those of a method in VASP, whose static constant erred by about 25% against measured oxides. That one was 1.6 to 1.8 times too high for five of nine films with much La or Zr, and only 0.4 to 0.6 of the four highest measured constants, those of Nb₂O₅, SrTa₂O₆, LaLuO₃ and a bismuth borate.", "electronic_dielectric_constant": 2.21, "static_dielectric_constant": 4.41, "mean_born_charges_e": {"Al": 2.7, "Mg": 2.03, "O": -1.6, "P": 3.47, "Si": 3.19}}, "run_times": ["r²SCAN+rVV10 relaxation, perturbation theory with a field and Allen–Feldman sums in our DFT code, 6 runs (96 to 102 atoms): 380 to 476 s each on 16 vCPUs (AMD EPYC)."]}